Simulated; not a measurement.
{"formula": "Ca2[B3O3(OH)6](OH)·3H2O", "space_group": "P-1", "property": "relaxed structure and formation energy", "method": {"name": "r²SCAN", "program": "dft", "known_error": "On oxides and halides in our tests, it missed measured formation enthalpies by 0.07 eV per atom and volumes by 1% on average. Its competing phases and elements may have used any of our builds. Put on one zero, their energies agreed within 0.13 meV per atom in nine of ten, but about one magnetic run in fifty ended in another state."}, "notes": ["The hull is built from a list of measured and predicted phases of these elements, in the same method. Most of those were relaxed by a learned potential and then loosely by DFT, which in a few left the potential's cell as it was.", "The formation energy leaves out zero-point energy, which matters with so much hydrogen.", "A label such as Ca1 counts that element's sites, in the structure's order.", "The formation energy is relative to fcc Ca, H₂ molecules, α-rhombohedral B and O₂ molecules.", "Our list of phases has no other structure of this formula, so none was compared.", "The gap in r²SCAN is typically 20 to 30% too narrow, by our tests."], "values": {"formation_energy_eV_per_atom": -1.775, "energy_above_hull_meV_per_atom": 2, "cohesive_energy_eV_per_atom": 4.68, "band_gap_eV": 5.84, "gap_is_direct": false, "least_direct_gap_eV": 5.87, "density_g_per_cm3": 2.25, "volume_Å3_per_atom": 7.95, "magnetic_order": "none", "dimensions_of_bonding": 3, "is_polar": false, "nearest_neighbours_Å": {"H–O": 0.97, "B–O": 1.45, "Ca–O": 2.38}, "neighbours": {"Ca1 and Ca2": "8 O at 2.38 to 2.64 Å", "H1, H4, H7, H8, H9, H10 and H11": "1 O at 0.97 to 0.98 Å, facing 1 O at 1.78 to 1.99 Å (O–H···O 162 to 171°)", "H2, H3, H5 and H13": "1 O at 0.98 to 1.02 Å, facing 1 O at 1.60 to 1.73 Å (O–H···O 169 to 173°)", "H6 and H12": "1 O at 0.97 Å, facing 1 O at 2.20 to 2.23 Å (O–H···O 156 to 176°)", "B1, B2 and B3": "4 O at 1.45 to 1.50 Å", "O1, O3 and O5": "1 H at 0.97 to 0.99 Å, 1 B at 1.48 to 1.49 Å and 2 Ca at 2.42 to 2.51 Å", "O2 and O11": "2 H at 0.97 to 1.00 Å (109 to 110° apart) and 1 Ca at 2.41 to 2.47 Å", "O4": "2 B at 1.45 and 1.46 Å (125° apart) and 2 Ca at 2.45 and 2.58 Å", "O6": "2 H at 0.97 and 1.02 Å (103° apart) and 2 Ca at 2.44 and 2.64 Å (Ca–O–Ca 102°)", "O7 and O8": "2 B at 1.45 to 1.48 Å (119 to 121° apart)", "O9 and O10": "1 H at 0.98 Å, 1 B at 1.47 to 1.50 Å and 1 Ca at 2.43 to 2.49 Å", "O12": "1 H at 0.98 Å and 1 B at 1.50 Å", "O13": "1 H at 0.97 Å and 2 Ca at 2.38 and 2.41 Å (Ca–O–Ca 98°)"}, "shortest_distances_of_other_pairs_Å": {"Ca–Ca": 3.61}, "lowest_mixture_of_other_formulas": [{"formula": "CaB2O(OH)6·2H2O", "space_group": "P-1", "share_of_atoms": 0.71, "formation_energy_eV_per_atom": -1.659, "structure_is_from": "the Materials Project"}, {"formula": "CaBO2(OH)", "space_group": "P2_1/c", "share_of_atoms": 0.194, "formation_energy_eV_per_atom": -2.575, "structure_is_from": "the Materials Project"}, {"formula": "H2O", "space_group": "Cmc2_1", "share_of_atoms": 0.097, "formation_energy_eV_per_atom": -1.045, "structure_is_from": "the Materials Project"}], "energy_above_that_mixture_meV_per_atom": 2}, "measured": ["Measured at an unlisted temperature: a = 7.362 Å, b = 7.953 Å, c = 9.873 Å, α = 107.53°, β = 111.00° and γ = 94.65° (Callegari et al., The Canadian Mineralogist, 2001; COD 9004614). The relaxed volume is 2.0% smaller. In the measured cell, the relaxed fractional coordinates put every atom but H within 0.06 Å of its measured place, and every H within 0.18 Å. A measured place of H is often rough, above all where it was found with X-rays, which hardly see H and put it too near the atom that it is bonded to.", "Measured: volume 8.11 Å³/atom (diffraction)."], "structure": {"cell": {"a": 7.268, "b": 7.929, "c": 9.824, "alpha": 107.53, "beta": 110.82, "gamma": 94.74}, "sites": [["Ca", "2i", 0.0819, 0.3852, 0.328], ["Ca", "2i", 0.2418, 0.4187, 0.9652], ["H", "2i", 0.0055, 0.2464, 0.5981], ["H", "2i", 0.0764, 0.0432, 0.3771], ["H", "2i", 0.1277, 0.1302, 0.0834], ["H", "2i", 0.1504, 0.9344, 0.6488], ["H", "2i", 0.3072, 0.4933, 0.6897], ["H", "2i", 0.3379, 0.6475, 0.6272], ["H", "2i", 0.3588, 0.75, 0.9431], ["H", "2i", 0.3344, 0.0621, 0.9993], ["H", "2i", 0.3735, 0.9946, 0.572], ["H", "2i", 0.3946, 0.0705, 0.8586], ["H", "2i", 0.4134, 0.5945, 0.2983], ["H", "2i", 0.4366, 0.2966, 0.7764], ["H", "2i", 0.4679, 0.2724, 0.4607], ["B", "2i", 0.135, 0.7835, 0.0281], ["B", "2i", 0.1903, 0.7369, 0.2876], ["B", "2i", 0.3561, 0.029, 0.2876], ["O", "2i", 0.0017, 0.68, 0.3056], ["O", "2i", 0.0117, 0.869, 0.6059], ["O", "2i", 0.0812, 0.2405, 0.0706], ["O", "2i", 0.1427, 0.6694, 0.1214], ["O", "2i", 0.2168, 0.6988, 0.9102], ["O", "2i", 0.2342, 0.548, 0.609], ["O", "2i", 0.2408, 0.9692, 0.1186], ["O", "2i", 0.2581, 0.932, 0.3593], ["O", "2i", 0.3325, 0.6317, 0.3595], ["O", "2i", 0.3646, 0.2239, 0.3536], ["O", "2i", 0.3778, 0.1422, 0.9522], ["O", "2i", 0.4361, 0.0077, 0.6821], ["O", "2i", 0.4476, 0.4259, 0.8205]], "relaxed_in": "r²SCAN", "before_relaxation": {"source": "a measured one from the Crystallography Open Database", "space_group": "P-1", "cell": {"a": 7.362, "b": 7.953, "c": 9.873, "alpha": 107.53, "beta": 111, "gamma": 94.65}, "sites": [["Ca", "2i", 0.0826, 0.384, 0.3282], ["Ca", "2i", 0.2426, 0.4188, 0.966], ["H", "2i", 0.009, 0.254, 0.618], ["H", "2i", 0.069, 0.048, 0.376], ["H", "2i", 0.124, 0.145, 0.077], ["H", "2i", 0.143, 0.927, 0.648], ["H", "2i", 0.301, 0.501, 0.68], ["H", "2i", 0.32, 0.64, 0.621], ["H", "2i", 0.333, 0.748, 0.937], ["H", "2i", 0.334, 0.069, 0.99], ["H", "2i", 0.385, 0.998, 0.59], ["H", "2i", 0.397, 0.076, 0.872], ["H", "2i", 0.406, 0.6, 0.308], ["H", "2i", 0.434, 0.318, 0.781], ["H", "2i", 0.451, 0.267, 0.446], ["B", "2i", 0.1344, 0.784, 0.0291], ["B", "2i", 0.1911, 0.7358, 0.2864], ["B", "2i", 0.353, 0.0283, 0.2874], ["O", "2i", 0.0027, 0.679, 0.3022], ["O", "2i", 0.0114, 0.8705, 0.6072], ["O", "2i", 0.0803, 0.241, 0.0683], ["O", "2i", 0.1453, 0.6684, 0.1209], ["O", "2i", 0.2134, 0.7003, 0.9099], ["O", "2i", 0.2304, 0.55, 0.6082], ["O", "2i", 0.2378, 0.9693, 0.119], ["O", "2i", 0.2594, 0.9297, 0.3589], ["O", "2i", 0.3291, 0.6296, 0.3593], ["O", "2i", 0.3568, 0.2226, 0.3539], ["O", "2i", 0.3751, 0.1413, 0.9476], ["O", "2i", 0.4403, 0.0024, 0.6829], ["O", "2i", 0.4459, 0.4309, 0.8209]]}}, "notes_on_the_results": {"notes": ["DFT reaches this structure both by itself and after a learned potential has taken the relaxation's first steps. No distortion of lower symmetry was looked for, except any that an order of spins or orbitals brings, so the crystal may be unstable against one.", "Through its 8 O, Ca1 shares edges with 2 Ca and 2 B, and corners with 1 Ca and 1 B. Through its 8 O, Ca2 shares edges with 3 Ca and 3 B, and corners with 1 Ca and 1 B. Through its 4 O, B1 shares edges with 3 Ca, and corners with 2 B (B–O–B 121 to 125°). Through its 4 O, B2 shares edges with 2 Ca, and corners with 1 Ca and 2 B (B–O–B 119 to 125°). Through its 4 O, B3 shares corners with 1 Ca and 2 B (B–O–B 119 to 121°).", "The relaxed crystal is itself among the listed phases, one from the Materials Project, and the Materials Project or the COD lists a sample in its space group.", "No moments survive from a start with parallel spins.", "The band gap is indirect, from the zone-boundary point k = (0.5, 0.5, −0.5) to Γ. The least direct gap lies at Γ. Here k is in the reciprocal axes of the conventional cell."]}, "run_times": {"relaxation_and_ground_state": ["The learned potential PET-MAD, first guess at the structure, which DFT may not use (62 atoms): 49 s on 4 vCPUs (AMD EPYC).", "r²SCAN single point, 3 runs (62 atoms): from 23 s (3×3×3 k-mesh, spin-polarised) to 25 s (36 k-points, spin-polarised) on 16 vCPUs (AMD EPYC), summing to 71 s.", "r²SCAN relaxation, 2 runs (62 atoms): 17 s (12 k-points, 7 steps) and 23 s (36 k-points, 5 steps) on 16 vCPUs (AMD EPYC).", "r²SCAN single point with band energies, 2 runs (62 atoms, 36 k-points): 16 s (bands at 29 k-points) and 42 s (bands at 107 k-points) on 16 vCPUs (AMD EPYC).", "Together these used 48 vCPU-minutes."]}}